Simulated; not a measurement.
{"formula": "LuCo(CO3)2", "space_group": "R-3", "property": "effective masses", "method": {"name": "r²SCAN+U without spin–orbit coupling or phonons, as the bare bands' conductivity masses, averaged over each edge's carriers at 300 K", "program": "The DFT code and BoltzTraP2 26.3.1"}, "notes": ["A carrier's mass is the harmonic mean over directions.", "The distance to the next band is the least at one k-point, among the states within 0.1 eV of the edge.", "The masses are averaged over magnetic domains.", "r²SCAN puts lutetium's filled 4f level too high, so it may form the valence top here or mix into it, where a real crystal's doesn't.", "The moments are held in their order, which a real crystal may have lost at 300 K. Another order, even of nearly the same energy, can halve or double a heavy mass.", "Values are capped at 50 mₑ. A heavier mass is only rough, and the interpolation's noise can make it far too light.", "These masses can depend strongly on the U, and with the same U two codes differed by a quarter in one of our tests. Real carriers in such a crystal may hop as small polarons, which are left out.", "The remaining notes are on the crystal's structure and ground state.", "In our tests on oxides, the gap in r²SCAN with a U missed measured ones by 0.5 eV on average, and was about as often too wide as too narrow.", "r²SCAN+U can choose the wrong magnetic order, or give one to a crystal that really has none."], "caution": "Some of these results are doubtful; see the notes after them.", "values": {"electron_mass_mₑ": 1.0, "electron_masses_by_direction_mₑ": {"in the ab plane": 0.94, "along c": 1.2}, "electron_density_of_states_mass_mₑ": 1.0, "effective_density_of_conduction_states_at_300_K_per_cm3": 2.5e+19, "distance_to_the_next_conduction_band_of_its_spin_eV": 0.33, "hole_mass_mₑ": "over 50", "hole_masses_by_direction_mₑ": {"in the ab plane": "over 50", "along c": "over 50"}, "hole_density_of_states_mass_mₑ": 33, "effective_density_of_valence_states_at_300_K_per_cm3": 4.8e+21, "distance_to_the_next_valence_band_of_its_spin_eV": 0.0}, "structure": {"cell": {"a": 4.889, "c": 15.533}, "sites": [["Lu", "3a", 0, 0, 0], ["Co", "3b", 0, 0, 0.5], ["C", "6c", 0, 0, 0.2502], ["O", "18f", 0.0032, 0.2646, 0.7495]], "relaxed_in": "r²SCAN+U (U = 2.3 eV on Co)", "starting_structure": "a calculated one from the Alexandria database"}, "ground_state": {"method": "r²SCAN+U", "program": "dft", "energy_above_hull_meV_per_atom": 142, "magnetic_order": "antiferromagnetic"}, "notes_on_the_results": {"notes": ["Holes: 56 mₑ in the ab plane and 63 along c, with a harmonic mean of 58. Their density-of-states mass, with all bands and valleys, is 33.1 mₑ. At the edge's own wavevector, the next band of its spin lies 0.08 eV lower. Among the states within 0.1 eV of the edge, that vertical distance falls to zero.", "The magnetic cell is twice as large as the crystal's primitive cell. That folds the bands, so the next band can be the same one, brought from another wavevector."], "on_the_method": {"known_error": "We have no test on magnets or on bands as narrow as its holes', whose masses depend strongly on the functional and the U, and whose real carriers often hop as small polarons."}}, "run_times": {"this_property": ["r²SCAN+U single point with band energies, 6 runs (20 atoms, 256 k-points, spin-polarised): from 43 s (bands at 1 k-point) to 98 s (bands at 320 k-points) on 16 vCPUs (Intel Xeon), summing to 7.5 min.", "BoltzTraP2, band interpolation and Boltzmann transport (20 atoms, 10 bands, 515 irreducible k-points): 10 s on 4 vCPUs (AMD EPYC).", "Together these used 2.0 vCPU-hours."]}}